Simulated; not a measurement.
{"material": "amorphous SiO₂/largely crystalline HfO₂ with an oxide layer of Li", "family": "dipole layers between amorphous silica and largely crystalline hafnia", "design": {"dopant": "Li", "codopant": null, "share": 50}, "added_cations_1e14_per_cm2": {"Li": 7.26}, "method": "Learned potentials made this structure. NEP89 quenched the two films, and PET-MAD relaxed them, and then, with every mass set to 25 u, melted the middle of the stack at 5000 K, held it at 3200 K for 4.5 ps, cooled it to 1400 K in 9 ps and then to 100 K, and relaxed it. r²SCAN at 500 eV (PAW, Γ point, dipole correction) then relaxed it for up to 12 steps, towards 0.12 eV/Å. Atoms tagged 0 stayed where the potentials put them, and those tagged 2 moved as one body. The undoped stacks' and crystalline oxides' values were calculated beforehand in the DFT code, with the same PAW files. A threshold shift is the vacuum step of a blank, which is the same stack with a layer of HfO₂, less this stack's.", "check_against_measurements": "This method missed its check: for six elements, differences between mean shifts were 0.32 V off, where 0.25 was allowed and predicting no change gives 0.44. That supports a large change's direction, and not its size. The other quantities are unchecked. No measured shift was compared for Li.", "limits": "There is no silicon channel, gate metal or fixed charge, and the layer was put at the interface by hand. The potentials have no explicit long-range electrostatics. PET-MAD's energies favour large dipoles more than r²SCAN's do, so it probably exaggerates differences between layers. The slab's free faces can set its gap. The melt's height is fixed by an assumed volume for each oxide, which the added thickness mostly repeats.", "note": "This is one small glass. Its step scatters from glass to glass by 0.6 to 1.2 V, depending on the layer, so only the mean of many is a prediction. A state's shares are as the DFT code divides it among the atoms, and another division would give other shares.", "zero_of_the_shifts": "The blank only adds HfO₂ to HfO₂, which should shift nothing, yet its vacuum step lies 0.26 ± 0.05 V from that of the stack with no layer, for an unknown cause. So the zero of these shifts is unsure by about that much, and those from the blank were mostly more negative than the measured ones.", "threshold_shift_of_all_cells_V": {"mean": -0.852, "standard_error": 0.079, "cells": 126, "mean_from_the_stack_with_no_layer": -0.586}, "r2SCAN": {"vacuum_step_hafnia_less_silica_eV": -0.006, "slab_gap_eV": 4.003, "highest_filled_state_shares": {"O": 0.94, "Si": 0.04, "Hf": 0.0, "Li": 0.01}, "lowest_empty_state_shares": {"O": 0.44, "Si": 0.0, "Hf": 0.56, "Li": 0.0}, "threshold_shift_V": -0.448, "largest_force_left_eV_per_angstrom": 0.111, "dopants": {"Li": {"effective_coordination_number": 3.17, "oxygen_bond_angstrom": 1.962, "share_of_its_oxygens_on_Si": 0.76, "share_of_its_oxygens_on_Hf": 0.56}}, "Si_O_Si_bridges": 41, "oxygens_on_one_Si": 14, "O_O_bonds": 0}, "structure_from_the_learned_potentials": {"cell_angstrom": [10.5, 10.5, 28.0], "elements": "O O Si Si Si O O O Si O O Si O O Si O Si O Si Si O O O O O Si O Si O O O O Si O Si Si O O Si O O O O Si O O O O O O Si O O Si O O O O O O Si O Si O Si Si O O O Si Si O O O O O O O Hf O O Hf O Hf O Hf Hf O Hf O Hf Hf O O Hf O O O Hf O O O O O O Hf O O Hf O O Hf O O Hf O Hf O Hf O Hf Hf Hf O Hf O Hf O O O Hf O O O O O O O O O Hf O O Hf O Li Li Li O Li Li Li Li O O Li", "tags": "111000111001100110111010000111100000001000100111101011110011111010111000221111211121221112211211222122211221112111112111122122111212121122111112111111111111", "positions_angstrom": [[5.499, 10.498, 11.433], [9.663, 10.499, 11.233], [0.512, 6.415, 11.416], [5.177, 0.056, 7.179], [10.236, 8.836, 7.564], [8.065, 0.122, 8.878], [7.187, 2.63, 12.763], [10.202, 1.553, 9.212], [8.583, 2.597, 13.713], [1.141, 4.42, 7.958], [4.697, 5.555, 5.998], [2.835, 3.362, 15.202], [9.893, 1.925, 12.934], [2.021, 5.082, 5.593], [1.091, 3.98, 6.392], [1.026, 7.857, 11.985], [6.312, 9.36, 12.243], [6.965, 6.523, 7.141], [9.53, 0.206, 9.621], [4.786, 4.853, 9.799], [1.177, 6.34, 9.878], [5.476, 10.496, 8.742], [7.894, 6.926, 9.455], [4.266, 1.364, 6.779], [8.49, 2.088, 7.149], [3.159, 6.142, 6.124], [2.283, 10.496, 5.808], [5.368, 0.891, 10.085], [9.094, 4.122, 13.939], [1.444, 1.637, 11.203], [4.773, 6.365, 10.421], [9.384, 10.019, 6.768], [2.674, 8.983, 6.322], [4.204, 9.258, 6.899], [2.622, 1.268, 6.792], [8.585, 3.684, 6.805], [8.774, 4.814, 7.985], [2.877, 6.382, 7.711], [2.441, 0.894, 9.989], [6.706, 0.15, 6.572], [2.934, 7.616, 5.44], [1.292, 8.655, 7.153], [1.018, 10.314, 13.073], [8.154, 0.487, 7.3], [1.854, 2.555, 6.213], [7.586, 8.734, 11.425], [3.182, 4.565, 9.579], [8.174, 1.836, 15.083], [5.547, 4.029, 10.983], [9.471, 7.399, 7.372], [6.962, 3.162, 11.177], [7.084, 4.106, 6.214], [6.91, 6.301, 11.924], [0.251, 0.84, 12.085], [6.595, 1.925, 10.185], [5.152, 8.209, 12.198], [10.009, 3.853, 5.959], [5.543, 4.683, 8.362], [2.806, 8.64, 13.73], [9.4, 6.674, 11.446], [7.939, 7.199, 11.032], [4.454, 5.966, 13.136], [1.228, 8.69, 13.412], [2.164, 1.002, 8.351], [5.294, 6.603, 11.952], [2.068, 5.464, 8.774], [0.617, 5.063, 12.237], [3.913, 1.623, 10.18], [8.305, 3.876, 10.761], [8.352, 6.4, 8.004], [6.032, 5.204, 6.888], [10.206, 9.215, 9.145], [9.533, 3.172, 20.916], [2.027, 10.032, 20.297], [10.432, 0.063, 16.694], [9.328, 6.347, 15.572], [6.011, 9.055, 17.907], [3.803, 2.11, 14.995], [3.47, 8.433, 20.745], [2.953, 6.749, 16.753], [7.733, 4.474, 18.82], [9.591, 8.288, 16.315], [10.112, 8.516, 22.56], [6.062, 3.518, 19.642], [2.058, 1.438, 22.222], [3.239, 1.396, 20.559], [6.197, 9.54, 15.716], [5.114, 5.563, 19.523], [4.219, 5.062, 17.334], [4.287, 3.214, 20.711], [8.844, 1.253, 20.711], [1.055, 10.411, 18.434], [0.435, 8.316, 17.881], [6.968, 4.589, 21.456], [6.115, 10.358, 19.614], [2.281, 1.632, 18.75], [9.924, 6.866, 20.674], [7.37, 7.579, 22.487], [6.095, 6.453, 21.535], [1.546, 3.527, 14.277], [10.038, 10.008, 20.42], [1.662, 3.388, 20.422], [2.139, 8.484, 22.375], [6.922, 1.976, 20.476], [6.582, 9.842, 13.733], [0.784, 6.759, 22.135], [1.881, 6.648, 20.437], [10.296, 1.566, 18.83], [9.075, 5.186, 17.379], [0.234, 8.628, 14.692], [2.05, 4.863, 22.445], [3.846, 1.475, 17.127], [0.67, 5.175, 16.782], [9.586, 3.198, 17.052], [8.858, 1.238, 16.97], [5.514, 0.755, 16.21], [8.878, 5.076, 20.676], [1.581, 6.482, 14.281], [0.945, 3.346, 18.329], [2.331, 3.022, 16.757], [1.64, 6.723, 18.294], [3.181, 5.009, 20.736], [0.67, 3.221, 22.116], [3.084, 8.089, 18.844], [8.54, 8.376, 21.082], [10.054, 1.256, 22.404], [6.422, 7.177, 18.459], [10.307, 5.058, 19.012], [5.046, 3.319, 17.778], [7.537, 10.169, 21.08], [3.501, 6.894, 14.669], [10.074, 5.047, 22.456], [8.148, 9.596, 16.141], [5.554, 8.224, 20.298], [7.585, 6.791, 20.111], [4.766, 8.235, 15.491], [4.1, 6.599, 21.797], [4.466, 10.357, 20.983], [8.335, 7.163, 17.707], [7.8, 0.645, 18.526], [0.274, 5.133, 14.669], [2.599, 10.348, 16.998], [2.626, 4.885, 18.692], [0.846, 10.106, 22.01], [3.717, 4.732, 15.362], [5.72, 1.852, 14.576], [1.458, 3.386, 12.33], [9.514, 3.202, 9.533], [2.519, 9.876, 10.44], [3.55, 9.34, 11.937], [3.65, 8.636, 17.128], [1.34, 8.609, 10.048], [9.072, 4.806, 12.13], [4.752, 1.112, 18.904], [5.813, 6.092, 16.953], [1.36, 10.36, 15.418]]}, "structure_after_r2SCAN": {"cell_angstrom": [10.5, 10.5, 28.0], "elements": "O O Si Si Si O O O Si O O Si O O Si O Si O Si Si O O O O O Si O Si O O O O Si O Si Si O O Si O O O O Si O O O O O O Si O O Si O O O O O O Si O Si O Si Si O O O Si Si O O O O O O O Hf O O Hf O Hf O Hf Hf O Hf O Hf Hf O O Hf O O O Hf O O O O O O Hf O O Hf O O Hf O O Hf O Hf O Hf O Hf Hf Hf O Hf O Hf O O O Hf O O O O O O O O O Hf O O Hf O Li Li Li O Li Li Li Li O O Li", "tags": "111000111001100110111010000111100000001000100111101011110011111010111000221111211121221112211211222122211221112111112111122122111212121122111112111111111111", "positions_angstrom": [[5.572, 10.596, 11.395], [9.763, 10.504, 11.209], [0.597, 6.457, 11.348], [5.177, 0.056, 7.179], [10.236, 8.836, 7.564], [8.065, 0.122, 8.878], [7.322, 2.614, 12.687], [10.179, 1.574, 9.187], [8.743, 2.596, 13.617], [1.141, 4.42, 7.958], [4.697, 5.555, 5.998], [3.178, 3.247, 14.939], [10.048, 1.949, 12.836], [2.021, 5.082, 5.593], [1.091, 3.98, 6.392], [1.237, 7.871, 11.834], [6.426, 9.435, 12.131], [6.965, 6.523, 7.141], [9.542, 0.215, 9.61], [4.818, 4.877, 9.801], [1.158, 6.379, 9.783], [5.476, 10.496, 8.742], [7.958, 6.931, 9.451], [4.266, 1.364, 6.779], [8.49, 2.088, 7.149], [3.159, 6.142, 6.124], [2.283, 10.496, 5.808], [5.435, 0.962, 10.036], [9.257, 4.108, 13.859], [1.539, 1.662, 11.097], [4.911, 6.419, 10.308], [9.384, 10.019, 6.768], [2.674, 8.983, 6.322], [4.204, 9.258, 6.899], [2.622, 1.268, 6.792], [8.585, 3.684, 6.805], [8.774, 4.814, 7.985], [2.877, 6.382, 7.711], [2.55, 0.918, 9.952], [6.706, 0.15, 6.572], [2.934, 7.616, 5.44], [1.292, 8.655, 7.153], [1.212, 10.328, 12.939], [8.154, 0.487, 7.3], [1.854, 2.555, 6.213], [7.679, 8.82, 11.285], [3.191, 4.622, 9.632], [8.382, 1.772, 14.953], [5.596, 4.053, 10.975], [9.471, 7.399, 7.372], [7.029, 3.207, 11.136], [7.084, 4.106, 6.214], [7.031, 6.389, 11.898], [0.384, 0.855, 12.009], [6.667, 1.996, 10.1], [5.268, 8.279, 12.09], [10.009, 3.853, 5.959], [5.543, 4.683, 8.362], [2.971, 8.684, 13.664], [9.512, 6.792, 11.459], [8.055, 7.275, 11.003], [4.566, 5.96, 12.945], [1.412, 8.7, 13.258], [2.164, 1.002, 8.351], [5.42, 6.676, 11.836], [2.068, 5.464, 8.774], [0.695, 5.066, 12.106], [3.99, 1.711, 10.099], [8.348, 3.968, 10.726], [8.352, 6.4, 8.004], [6.032, 5.204, 6.888], [10.206, 9.215, 9.145], [9.933, 3.017, 20.67], [2.427, 9.878, 20.052], [10.808, -0.07, 16.477], [9.686, 6.252, 15.399], [6.38, 8.932, 17.686], [4.15, 1.994, 14.734], [3.87, 8.278, 20.5], [3.28, 6.632, 16.519], [8.11, 4.315, 18.558], [9.907, 8.195, 16.167], [10.512, 8.361, 22.315], [6.446, 3.36, 19.4], [2.458, 1.283, 21.976], [3.639, 1.241, 20.314], [6.523, 9.434, 15.565], [5.521, 5.407, 19.298], [4.6, 4.946, 17.068], [4.687, 3.06, 20.466], [9.244, 1.098, 20.466], [1.436, 10.28, 18.212], [0.824, 8.189, 17.67], [7.368, 4.434, 21.211], [6.506, 10.236, 19.388], [2.667, 1.508, 18.51], [10.324, 6.711, 20.429], [7.77, 7.424, 22.242], [6.495, 6.298, 21.29], [1.896, 3.464, 14.002], [10.438, 9.853, 20.175], [2.062, 3.233, 20.177], [2.539, 8.329, 22.13], [7.318, 1.819, 20.228], [6.79, 9.92, 13.589], [1.184, 6.604, 21.89], [2.281, 6.493, 20.192], [10.677, 1.433, 18.606], [9.448, 5.036, 17.146], [0.391, 8.552, 14.473], [2.45, 4.708, 22.2], [4.205, 1.383, 16.9], [1.043, 5.058, 16.557], [9.994, 3.063, 16.802], [9.226, 1.105, 16.745], [5.847, 0.64, 16.016], [9.278, 4.921, 20.431], [1.814, 6.436, 14.067], [1.328, 3.208, 18.086], [2.651, 2.865, 16.477], [1.997, 6.575, 18.08], [3.581, 4.854, 20.491], [1.07, 3.066, 21.871], [3.503, 7.903, 18.611], [8.94, 8.221, 20.836], [10.454, 1.101, 22.158], [6.787, 7.045, 18.25], [10.686, 4.901, 18.776], [5.41, 3.203, 17.514], [7.937, 10.014, 20.834], [3.71, 6.882, 14.504], [10.474, 4.892, 22.211], [8.494, 9.526, 15.914], [5.954, 8.069, 20.053], [7.983, 6.627, 19.873], [5.073, 8.169, 15.241], [4.5, 6.444, 21.552], [4.866, 10.202, 20.738], [8.692, 7.062, 17.508], [8.205, 0.494, 18.3], [0.582, 5.033, 14.461], [2.991, 10.206, 16.795], [3.018, 4.742, 18.434], [1.246, 9.951, 21.764], [4.046, 4.623, 15.133], [6.037, 1.597, 14.279], [1.713, 3.439, 12.081], [9.562, 3.235, 9.553], [2.683, 9.905, 10.395], [3.697, 9.446, 11.927], [4.015, 8.525, 16.924], [1.457, 8.665, 9.978], [9.118, 4.885, 12.117], [5.149, 1.01, 18.676], [6.169, 6.016, 16.711], [1.802, 10.222, 15.26]]}, "run_times": ["melt and quench of 2 cells with the learned potential PET-MAD, 64 runs (156 atoms): 1,979 to 5,468 s each on 4 vCPUs (AMD EPYC, Intel Xeon).", "r²SCAN relaxation, 126 runs (156 atoms): 79 to 797 s each on 16 vCPUs (AMD EPYC, Intel Xeon).", "HSE06 single point, 4 runs (156 atoms): 360 to 636 s each on 16 vCPUs (AMD EPYC, Intel Xeon)."]}